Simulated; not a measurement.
{"formula": "Y2FeSbO7", "space_group": "Imma", "property": "phonon spectrum", "method": {"name": "harmonic phonons by finite displacements in r²SCAN+U", "program": "The DFT code for the forces and phonopy 4.13 for the interpolation, with our own scripts for the force constants and sums", "known_error": "In our tests of r²SCAN on magnetic insulators, mostly with a U, the highest optical frequency at Γ, without any longitudinal shift, was typically 1% from the measured one and at worst 35% (17 crystals), and the entropy, which lacks the spins' part, up to 22% too low (4)."}, "notes": ["The force constants are from frozen waves at 5 distinct wavevectors, on a superlattice that is at least 14 Å across.", "The LO–TO splitting is from Born charges and ε∞ found by perturbation theory with PBEsol+U, on the crystal as relaxed in PBEsol+U, with a U of 3.5 eV on Fe, so the longitudinal modes and the highest frequency are less sure than the rest.", "The sums over the modes are given whether or not the crystal survives to each temperature, and leave out anharmonicity, thermal expansion and the spins' part.", "An instability between the calculated wavevectors could be missed, as could a weak one to a uniform strain.", "The Debye temperature is that of a Debye spectrum with the same mean frequency, and can lie far from the usual one, which rests on the sound waves.", "The dispersion's lines are in the reciprocal axes of the conventional cell, and run from Γ up to the wave that doubles the primitive cell. A point with * is interpolated, which is least sure for the lowest branches, and can make a real mode imaginary. At ζ = 0 the longitudinal modes have their shift for that direction.", "Wavevectors q are in the reciprocal axes of the conventional cell.", "The values leave out spin–orbit coupling.", "The remaining notes are on the crystal's structure and ground state.", "In our tests on oxides, the gap in r²SCAN with a U missed measured ones by 0.5 eV on average, and was about as often too wide as too narrow.", "r²SCAN+U can choose the wrong magnetic order, or give one to a crystal that really has none."], "structure": {"cell": {"a": 7.187, "b": 7.31, "c": 10.213}, "sites": [["Y", "4a", 0, 0, 0], ["Y", "4c", 0.25, 0.25, 0.25], ["Fe", "4d", 0.25, 0.25, 0.75], ["Sb", "4b", 0, 0, 0.5], ["O", "4e", 0, 0.25, 0.1268], ["O", "4e", 0, 0.25, 0.4219], ["O", "4e", 0, 0.25, 0.8377], ["O", "16j", 0.2037, 0.0354, 0.6256]], "relaxed_in": "r²SCAN+U (U = 2.5 eV on Fe)", "starting_structure": "a calculated one from the Materials Project"}, "values": {"has_imaginary_modes": false, "highest_frequency_cm-1": 799, "optical_frequencies_at_gamma_cm-1": [46, 82, 95, 100, 114, 126, 136, 137, 163, 174, 174, 176, 181, 182, 201, 215, 219, 226, 231, 239, 239, 270, 270, 273, 285, 299, 304, 312, 315, 317, 325, 328, 340, 344, 347, 355, 356, 394, 415, 416, 422, 422, 431, 432, 452, 456, 473, 489, 499, 510, 526, 549, 570, 576, 615, 626, 650, 672, 706, 713, 748, 753, 788], "frequencies_at_zone_boundary_cm-1": {"q = (1/2, 0, 1/2)": [50, 87, 88, 95, 98, 124, 124, 137, 140, 157, 161, 167, 171, 172, 176, 179, 188, 198, 223, 223, 227, 229, 231, 234, 242, 271, 271, 274, 296, 303, 309, 311, 311, 334, 337, 339, 339, 348, 368, 382, 402, 410, 413, 415, 422, 434, 436, 452, 457, 462, 516, 529, 544, 553, 555, 570, 595, 615, 648, 653, 671, 695, 744, 751, 756, 793], "q = (0, 0, 1)": [53, 100, 105, 111, 112, 113, 116, 119, 153, 156, 168, 169, 174, 178, 180, 189, 194, 204, 206, 207, 213, 218, 242, 245, 262, 264, 268, 272, 276, 278, 299, 303, 320, 339, 351, 354, 354, 356, 369, 381, 391, 397, 403, 403, 420, 447, 449, 457, 460, 465, 482, 520, 533, 560, 569, 569, 602, 606, 638, 657, 663, 722, 738, 749, 750, 799], "q = (1/2, 1/2, 0)": [80, 80, 99, 99, 112, 112, 116, 116, 162, 162, 170, 170, 177, 177, 181, 181, 202, 202, 208, 208, 218, 218, 238, 238, 263, 263, 269, 269, 282, 282, 308, 308, 321, 321, 340, 340, 354, 354, 382, 382, 389, 389, 412, 412, 433, 433, 449, 449, 454, 454, 523, 523, 539, 539, 573, 573, 598, 598, 657, 657, 691, 691, 727, 727, 788, 788], "q = (0, 1/2, 1/2)": [82, 82, 88, 96, 103, 113, 121, 124, 139, 160, 161, 165, 169, 171, 185, 187, 191, 193, 206, 218, 219, 231, 236, 239, 240, 261, 270, 280, 282, 303, 312, 316, 320, 326, 328, 337, 360, 361, 387, 392, 399, 404, 408, 422, 424, 430, 450, 455, 460, 476, 487, 509, 538, 540, 559, 571, 609, 616, 623, 663, 697, 697, 710, 733, 787, 791]}, "dispersion_cm-1": {"(ζ, 0, 0)": {"ζ = 0": [0, 0, 0, 46, 82, 96, 100, 114, 126, 136, 141, 163, 174, 176, 179, 182, 187, 201, 215, 219, 231, 239, 239, 260, 270, 271, 273, 289, 299, 304, 312, 315, 323, 325, 328, 340, 344, 347, 355, 356, 415, 416, 422, 422, 431, 432, 452, 453, 473, 480, 489, 499, 526, 549, 570, 576, 593, 615, 626, 650, 706, 709, 713, 748, 753, 788], "ζ = 1/2*": [51, 86, 87, 95, 116, 116, 123, 140, 141, 150, 154, 159, 164, 164, 176, 184, 199, 208, 215, 221, 225, 233, 233, 235, 248, 266, 271, 290, 291, 303, 304, 312, 312, 323, 327, 341, 345, 357, 365, 382, 400, 406, 411, 421, 422, 431, 440, 447, 460, 461, 509, 528, 543, 554, 570, 573, 589, 613, 623, 644, 695, 713, 729, 750, 755, 793], "ζ = 1": [53, 100, 105, 111, 112, 113, 116, 119, 153, 156, 168, 169, 174, 178, 180, 189, 194, 204, 206, 207, 213, 218, 242, 245, 262, 264, 268, 272, 276, 278, 299, 303, 320, 339, 351, 354, 354, 356, 369, 381, 391, 397, 403, 403, 420, 447, 449, 457, 460, 465, 482, 520, 533, 560, 569, 569, 602, 606, 638, 657, 663, 722, 738, 749, 750, 799]}, "(0, ζ, 0)": {"ζ = 0": [0, 0, 0, 49, 82, 95, 100, 126, 127, 136, 137, 163, 174, 174, 176, 181, 190, 201, 215, 219, 226, 239, 239, 250, 270, 271, 273, 285, 304, 304, 312, 315, 317, 325, 328, 340, 347, 349, 356, 394, 415, 416, 422, 422, 431, 432, 452, 456, 473, 489, 499, 510, 526, 526, 549, 570, 576, 615, 626, 672, 689, 706, 713, 748, 770, 788], "ζ = 1/2*": [77, 87, 97, 98, 98, 102, 127, 136, 136, 149, 162, 169, 170, 171, 174, 185, 194, 198, 209, 209, 226, 227, 234, 240, 252, 262, 268, 277, 279, 296, 310, 312, 328, 329, 333, 333, 353, 366, 387, 393, 395, 395, 416, 418, 426, 430, 454, 454, 458, 482, 488, 506, 532, 545, 562, 573, 592, 602, 663, 667, 671, 695, 711, 736, 783, 793], "ζ = 1": [53, 100, 105, 111, 112, 113, 116, 119, 153, 156, 168, 169, 174, 178, 180, 189, 194, 204, 206, 207, 213, 218, 242, 245, 262, 264, 268, 272, 276, 278, 299, 303, 320, 339, 351, 354, 354, 356, 369, 381, 391, 397, 403, 403, 420, 447, 449, 457, 460, 465, 482, 520, 533, 560, 569, 569, 602, 606, 638, 657, 663, 722, 738, 749, 750, 799]}, "(0, 0, ζ)": {"ζ = 0": [0, 0, 0, 46, 82, 95, 112, 114, 126, 137, 140, 172, 174, 174, 176, 181, 182, 203, 215, 219, 226, 231, 239, 267, 271, 273, 274, 285, 299, 304, 312, 317, 322, 325, 328, 341, 344, 347, 355, 394, 408, 415, 416, 422, 431, 432, 440, 456, 471, 489, 499, 510, 519, 526, 549, 570, 576, 615, 650, 672, 699, 706, 713, 748, 753, 788], "ζ = 1/2*": [45, 63, 64, 92, 105, 119, 121, 127, 133, 141, 157, 161, 166, 176, 181, 181, 184, 199, 210, 212, 216, 227, 251, 254, 258, 267, 267, 287, 293, 293, 306, 318, 318, 323, 336, 345, 355, 357, 357, 393, 394, 409, 410, 416, 423, 437, 442, 461, 468, 473, 486, 522, 525, 543, 562, 569, 601, 608, 635, 656, 692, 710, 738, 745, 751, 794], "ζ = 1": [53, 100, 105, 111, 112, 113, 116, 119, 153, 156, 168, 169, 174, 178, 180, 189, 194, 204, 206, 207, 213, 218, 242, 245, 262, 264, 268, 272, 276, 278, 299, 303, 320, 339, 351, 354, 354, 356, 369, 381, 391, 397, 403, 403, 420, 447, 449, 457, 460, 465, 482, 520, 533, 560, 569, 569, 602, 606, 638, 657, 663, 722, 738, 749, 750, 799]}}, "density_of_states": {"bin_width_cm-1": 40, "percent_of_modes": [0, 2, 7, 6, 10, 9, 7, 7, 7, 5, 8, 6, 2, 5, 3, 3, 3, 3, 3, 3]}, "mean_frequency_cm-1": 354, "mean_frequency_by_element_cm-1": {"Y": 167, "Fe": 246, "Sb": 252, "O": 438}, "debye_temperature_of_the_mean_frequency_K": 680, "widest_gap_cm-1": 0, "zero_point_energy_meV_per_atom": 65.9, "vibrational_free_energy_meV_per_atom": {"50 K": 66, "100 K": 64, "200 K": 56, "298 K": 40, "600 K": -46, "1000 K": -215}, "vibrational_entropy_J_per_K_mol_atoms": {"50 K": 1.0, "100 K": 4.4, "200 K": 12.3, "298 K": 19.2, "600 K": 34.2, "1000 K": 46.4}, "isochoric_heat_capacity_J_per_K_mol_atoms": {"50 K": 2.5, "100 K": 7.7, "200 K": 15.3, "298 K": 19.2, "600 K": 23.2, "1000 K": 24.3}, "isochoric_specific_heat_at_298_K_J_per_g_K": 0.452, "mean_on_site_force_constant_N_per_m": {"Y": 194, "Fe": 231, "Sb": 621, "O": 210}, "rms_displacement_along_one_axis_at_298_K_Å": {"Y": 0.079, "Fe": 0.063, "Sb": 0.049, "O": 0.075}, "rms_displacement_along_one_axis_at_0_K_Å": {"Y": 0.038, "Fe": 0.038, "Sb": 0.027, "O": 0.054}, "rms_displacement_by_axis_at_298_K_Å": {"Y": {"a": 0.069, "b": 0.086, "c": 0.082}, "Fe": {"a": 0.065, "b": 0.062, "c": 0.061}, "Sb": {"a": 0.049, "b": 0.049, "c": 0.05}, "O": {"a": 0.074, "b": 0.075, "c": 0.075}}}, "ground_state": {"method": "r²SCAN+U", "program": "dft", "energy_above_hull_meV_per_atom": 0, "magnetic_order": "antiferromagnetic"}, "notes_on_the_results": {"notes": ["The optical frequencies at Γ are without the shift of the longitudinal modes, which takes none above the highest.", "The zone's boundary is listed only where a wave doubles the cell. The softest mode there has 98% of its kinetic energy on Y. Y moves furthest.", "The spectrum has no gap wider than 6 cm⁻¹.", "The forces are those of its calculated antiferromagnetic order at 0 K."]}, "run_times": {"this_property": ["r²SCAN+U single point, 94 runs (spin-polarised): from 21 s (22 atoms, 128 k-points) to 2.5 min (44 atoms, 64 k-points) on 16 vCPUs, summing to 1.7 h.", "PBEsol+U single point (22 atoms, 48 k-points, spin-polarised): 18 s on 4 vCPUs (AMD EPYC).", "PBEsol+U single point (22 atoms, 144 k-points, spin-polarised): 15 s on 16 vCPUs (AMD EPYC).", "PBEsol+U relaxation (22 atoms, 48 k-points, spin-polarised, 5 steps): 13 s on 16 vCPUs (AMD EPYC).", "PBEsol+U single point with band energies, 3 runs (22 atoms, 144 k-points, spin-polarised): from 16 s (bands at 15 k-points) to 25 s (bands at 79 k-points) on 16 vCPUs (AMD EPYC), summing to 59 s.", "PBEsol+U DFPT permittivity and Born charges with their ground state (22 atoms, 4×4×4 k-mesh, further k-points of its own for the field's response, spin-polarised): 92 s on 16 vCPUs (AMD EPYC).", "phonopy, phonon spectrum and thermal properties from given force constants (22 atoms): 5 s on 4 vCPUs (AMD EPYC).", "phonopy, phonon density of states from given force constants (22 atoms): 3 s on 4 vCPUs (AMD EPYC).", "phonopy, phonon dispersion from given force constants (22 atoms): 2 s on 4 vCPUs (AMD EPYC).", "Together these used 29 vCPU-hours."]}}